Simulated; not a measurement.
{"formula": "VOF", "space_group": "Pmn2_1", "property": "phonon spectrum", "method": {"name": "harmonic phonons by finite displacements in r²SCAN+U", "program": "Our DFT code for the forces and phonopy 4.13 for the interpolation, with our own scripts for the force constants and sums", "known_error": "In our tests of r²SCAN, 11 of 136 crystals with a measured structure had an imaginary mode, and in 7 crystals whose lowest mode was at 20i to 73i cm⁻¹, VASP's lay within 9 cm⁻¹ of it."}, "notes": ["The force constants are from frozen waves at 8 distinct wavevectors, on a superlattice that is at least 9 Å across.", "The LO–TO splitting is from Born charges and ε∞ found by perturbation theory in our DFT code with PBEsol+U, on the crystal as relaxed in PBEsol+U, with a U of 2.4 eV on V, so the longitudinal modes and the highest frequency are less sure than the rest.", "The optical frequencies at Γ are without the shift of the longitudinal modes.", "The zone's boundary is listed only where a wave doubles the cell.", "The dispersion's lines are in the reciprocal axes of the conventional cell, and run from Γ up to the wave that doubles the primitive cell. A point with * is interpolated, which is least sure for the lowest branches, and can make a real mode imaginary. At ζ = 0 the longitudinal modes have their shift for that direction. On a superlattice under 10 Å across, a low mode with * can be off by half or more, as one was in our test of HfVGe.", "A negative frequency is an imaginary one.", "Wavevectors q are in the reciprocal axes of the conventional cell.", "The remaining notes are on the crystal's structure and ground state.", "In our tests on oxides, the gap in r²SCAN with a U missed measured ones by 0.5 eV on average, and was about as often too wide as too narrow.", "r²SCAN+U can choose the wrong magnetic order, or give one to a crystal that really has none."], "caution": "Some of these results are doubtful; see the notes after them.", "values": {"has_imaginary_modes": true, "most_imaginary_frequency_cm-1": -174, "most_imaginary_at": "q = (0, 1/2, 0)", "highest_frequency_cm-1": 740, "optical_frequencies_at_gamma_cm-1": [-77, 109, 122, 156, 158, 166, 182, 196, 198, 228, 230, 240, 249, 257, 262, 265, 278, 291, 299, 308, 316, 319, 327, 333, 342, 346, 352, 366, 369, 372, 379, 394, 394, 397, 407, 409, 410, 424, 431, 437, 498, 516, 519, 571, 588, 607, 636, 638, 675, 679, 718], "highest_longitudinal_frequency_at_gamma_cm-1": 736, "frequencies_at_zone_boundary_cm-1": {"q = (0, 1/2, 0)": [-174, 110, 140, 144, 148, 171, 174, 174, 179, 187, 188, 191, 192, 215, 227, 245, 245, 247, 257, 260, 261, 286, 309, 322, 325, 327, 332, 335, 350, 353, 369, 371, 376, 400, 405, 405, 408, 414, 420, 429, 437, 440, 440, 448, 515, 523, 526, 558, 598, 653, 677, 701, 715, 740], "q = (1/2, 1/2, 1/2)": [-91, -91, 125, 125, 136, 136, 149, 149, 199, 199, 206, 206, 213, 213, 224, 224, 235, 235, 255, 255, 259, 259, 280, 280, 302, 302, 339, 339, 363, 363, 380, 380, 392, 392, 397, 397, 422, 422, 434, 434, 440, 440, 452, 452, 512, 512, 523, 523, 649, 649, 686, 686, 703, 703], "q = (0, 1/2, 1/2)": [-85, -85, 105, 105, 155, 155, 159, 159, 178, 178, 187, 187, 205, 205, 217, 217, 239, 239, 257, 257, 262, 262, 301, 301, 329, 329, 354, 354, 358, 358, 374, 374, 393, 393, 402, 402, 408, 408, 415, 415, 429, 429, 465, 465, 511, 511, 525, 525, 666, 666, 669, 669, 706, 706], "q = (1/2, 0, 0)": [59, 59, 79, 79, 126, 126, 152, 152, 213, 213, 219, 219, 227, 227, 236, 236, 251, 251, 266, 266, 283, 283, 313, 313, 328, 328, 334, 334, 357, 357, 361, 361, 380, 380, 396, 396, 404, 404, 421, 421, 427, 427, 501, 501, 548, 548, 593, 593, 645, 645, 656, 656, 707, 707], "q = (0, 0, 1/2)": [78, 78, 148, 148, 166, 166, 173, 173, 189, 189, 190, 190, 221, 221, 240, 240, 241, 241, 252, 252, 283, 283, 290, 290, 326, 326, 335, 335, 348, 348, 372, 372, 396, 396, 402, 402, 403, 403, 427, 427, 452, 452, 456, 456, 526, 526, 575, 575, 618, 618, 674, 674, 728, 728], "q = (1/2, 0, 1/2)": [106, 106, 144, 144, 154, 154, 180, 180, 188, 188, 200, 200, 220, 220, 232, 232, 241, 241, 255, 255, 260, 260, 297, 297, 329, 329, 335, 335, 345, 345, 368, 368, 386, 386, 403, 403, 414, 414, 430, 430, 447, 447, 465, 465, 530, 530, 573, 573, 612, 612, 681, 681, 725, 725], "q = (1/2, 1/2, 0)": [107, 107, 144, 144, 157, 157, 174, 174, 183, 183, 199, 199, 216, 216, 227, 227, 245, 245, 271, 271, 280, 280, 282, 282, 297, 297, 337, 337, 361, 361, 374, 374, 380, 380, 390, 390, 424, 424, 429, 429, 445, 445, 450, 450, 518, 518, 540, 540, 619, 619, 696, 696, 726, 726]}, "dispersion_cm-1": {"(ζ, 0, 0)": {"ζ = 0": [0, 0, 0, 109, 122, 147, 156, 158, 166, 196, 198, 211, 230, 239, 240, 249, 257, 262, 265, 278, 291, 300, 308, 316, 319, 327, 335, 342, 346, 352, 369, 369, 372, 379, 394, 394, 397, 407, 410, 412, 431, 437, 498, 501, 519, 571, 588, 607, 618, 636, 638, 675, 681, 718], "ζ = 1/4*": [32, 34, 78, 102, 107, 115, 145, 191, 195, 197, 215, 216, 218, 230, 232, 242, 255, 263, 268, 270, 282, 302, 305, 313, 316, 334, 339, 343, 345, 349, 364, 368, 374, 382, 394, 396, 400, 403, 414, 418, 429, 434, 499, 502, 530, 564, 589, 599, 632, 636, 656, 661, 694, 715], "ζ = 1/2": [59, 59, 79, 79, 126, 126, 152, 152, 213, 213, 219, 219, 227, 227, 236, 236, 251, 251, 266, 266, 283, 283, 313, 313, 328, 328, 334, 334, 357, 357, 361, 361, 380, 380, 396, 396, 404, 404, 421, 421, 427, 427, 501, 501, 548, 548, 593, 593, 645, 645, 656, 656, 707, 707]}, "(0, ζ, 0)": {"ζ = 0": [-77, 0, 0, 0, 109, 122, 156, 158, 166, 182, 196, 198, 228, 230, 240, 249, 257, 265, 265, 291, 294, 299, 308, 316, 321, 327, 333, 342, 352, 366, 369, 372, 372, 379, 394, 394, 397, 407, 409, 410, 424, 437, 452, 498, 516, 519, 571, 588, 625, 636, 675, 679, 706, 736], "ζ = 1/4*": [-137, 62, 93, 115, 134, 142, 161, 169, 169, 175, 192, 194, 218, 219, 247, 253, 254, 257, 261, 266, 287, 290, 303, 304, 325, 325, 337, 351, 351, 354, 370, 372, 377, 387, 390, 400, 408, 414, 414, 420, 425, 439, 449, 477, 510, 519, 561, 566, 615, 639, 677, 692, 711, 738], "ζ = 1/2": [-174, 110, 140, 144, 148, 171, 174, 174, 179, 187, 188, 191, 192, 215, 227, 245, 245, 247, 257, 260, 261, 286, 309, 322, 325, 327, 332, 335, 350, 353, 369, 371, 376, 400, 405, 405, 408, 414, 420, 429, 437, 440, 440, 448, 515, 523, 526, 558, 598, 653, 677, 701, 715, 740]}, "(0, 0, ζ)": {"ζ = 0": [-77, 0, 0, 0, 109, 122, 156, 158, 166, 182, 196, 198, 228, 230, 241, 249, 262, 264, 265, 278, 292, 299, 308, 319, 327, 333, 341, 342, 346, 364, 366, 369, 372, 379, 394, 397, 397, 407, 409, 410, 424, 431, 456, 498, 516, 559, 571, 605, 607, 636, 638, 679, 717, 718], "ζ = 1/4*": [-56, 92, 117, 120, 127, 138, 158, 158, 167, 187, 191, 192, 227, 233, 240, 244, 251, 256, 265, 268, 283, 284, 308, 312, 319, 323, 325, 343, 344, 363, 367, 376, 386, 386, 397, 398, 403, 409, 413, 418, 431, 440, 457, 488, 519, 550, 562, 599, 609, 628, 653, 680, 722, 724], "ζ = 1/2": [78, 78, 148, 148, 166, 166, 173, 173, 189, 189, 190, 190, 221, 221, 240, 240, 241, 241, 252, 252, 283, 283, 290, 290, 326, 326, 335, 335, 348, 348, 372, 372, 396, 396, 402, 402, 403, 403, 427, 427, 452, 452, 456, 456, 526, 526, 575, 575, 618, 618, 674, 674, 728, 728]}}, "density_of_states": {"bin_width_cm-1": 40, "percent_of_modes": [0, 1, 3, 6, 9, 10, 9, 6, 9, 11, 10, 5, 2, 4, 1, 2, 3, 4, 2], "percent_imaginary": 1.1}, "mean_frequency_cm-1": null, "zero_point_energy_meV_per_atom": null, "vibrational_entropy_J_per_K_mol_atoms": null, "isochoric_heat_capacity_J_per_K_mol_atoms": null}, "structure": {"cell": {"a": 9.236, "b": 4.639, "c": 4.62}, "sites": [["V", "2a", 0, 0.2274, 0], ["V", "4b", 0.1673, 0.7199, 0.4295], ["O", "2a", 0, 0.926, 0.2683], ["O", "4b", 0.1674, 0.4322, 0.1459], ["F", "2a", 0, 0.5164, 0.6496], ["F", "4b", 0.166, 0.0423, 0.7502]], "relaxed_in": "r²SCAN+U (U = 1 eV on V)", "starting_structure": "a calculated one from the Materials Project"}, "ground_state": {"method": "r²SCAN+U", "program": "our DFT code", "energy_above_hull_meV_per_atom": 8, "magnetic_order": "ferromagnetic"}, "notes_on_the_results": {"notes": ["There are imaginary modes at 4 of the 8 wavevectors that were calculated. The lowest calculated mode is 174i cm⁻¹ at q = (0, 1/2, 0). It has 40% of its kinetic energy on O, 32% on F and 27% on V. O moves furthest. So the crystal would distort at 0 K, unless zero-point motion prevents it. Heat can make such a structure stable, which harmonic phonons can't show.", "The sums over the modes don't count as values, since they need every mode to be real. With every imaginary mode, which is 1.1% of all, taken as a real one of the same size, the sums over the zone give a mean frequency of 350 cm⁻¹, a zero-point energy of 65.0 meV per atom, and at 298 K an entropy of 18.3 and a heat capacity of 19.4 J/(K·mol of atoms). The lowest gap in the spectrum runs from 502 to 510 cm⁻¹.", "The forces are those of its calculated ferromagnetic order at 0 K.", "The remaining notes are on the crystal's structure and ground state.", "The crystal lies 8 meV per atom above another structure of this formula, one from our own calculations in space group Pmn2_1 too but with its atoms arranged differently."]}, "run_times": {"this_property": ["Our DFT code, r²SCAN+U single point, 132 runs (spin-polarised): from 39 s (18 atoms, 384 k-points) to 5.7 min (36 atoms, 192 k-points) on 16 vCPUs, summing to 7.7 h.", "Our DFT code, PBEsol+U single point, 6 runs (18 atoms, spin-polarised): from 14 s (48 k-points) to 36 s (192 k-points) on 4 vCPUs (Intel Xeon), summing to 2.2 min.", "Our DFT code, PBEsol+U search for the lowest filling of the orbitals, 2 runs (18 atoms, 18 k-points, spin-polarised, light settings): 6 s to 2.4 min each on 4 vCPUs.", "Our DFT code, PBEsol+U relaxation (18 atoms, 100 k-points, spin-polarised, 5 steps): 97 s on 4 vCPUs (Intel Xeon Platinum 8259CL).", "Our DFT code, PBEsol+U single point with band energies, 4 runs (18 atoms, 180 k-points, spin-polarised): from 28 s (bands at 5 k-points) to 2.7 min (bands at 108 k-points) on 4 vCPUs (Intel Xeon), summing to 5.3 min.", "Our DFT code, PBEsol+U DFPT permittivity and Born charges with their ground state (18 atoms, 180 k-points, 720-point k-mesh for the field's response in a reduced basis, spin-polarised): 3.5 min on one H100 GPU.", "phonopy, phonon spectrum and thermal properties from given force constants (18 atoms): 4 s on 4 vCPUs (AMD EPYC).", "phonopy, phonon density of states from given force constants (18 atoms): 3 s on 4 vCPUs (AMD EPYC).", "phonopy, phonon dispersion from given force constants (18 atoms): 2 s on 4 vCPUs (AMD EPYC).", "Together these used 124 vCPU-hours and 3.5 min of an H100."]}}